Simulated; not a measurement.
{"formula": "CuZnNiF6", "space_group": "P4_2nm", "property": "relaxed structure and formation energy", "method": {"name": "r²SCAN+U (U = 2.4 eV on Ni)", "program": "dft", "known_error": "On oxides and halides with a U in our tests, it missed measured formation enthalpies by 0.03 eV per atom and volumes by 1% on average. Its competing phases and elements may have used any of our builds. Put on one zero, their energies agreed within 0.13 meV per atom in nine of ten, but about one magnetic run in fifty ended in another state."}, "notes": ["A learned potential took the relaxation's first steps, and DFT finished it. No distortion of lower symmetry was looked for, except any that an order of spins or orbitals brings, so the crystal may be unstable against one.", "The hull is built from a list of measured and predicted phases of these elements, in the same method. Most of those were relaxed by a learned potential and then loosely by DFT, which in a few left the potential's cell as it was.", "The energies of the metals with a U, and of O₂, F₂ and Cl₂, each have a shift that is fitted to measured formation enthalpies.", "In our tests on fluorides of Cr and Co, the method favoured the metal's higher valence by about 0.2 eV per metal atom, which bears on the energy above the hull.", "A label such as F1 counts that element's sites, in the structure's order.", "The formation energy is relative to fcc Cu, hcp Zn, Ni's fitted energy and F₂'s fitted energy.", "Our list of phases has no other structure of this formula, so none was compared.", "r²SCAN+U can choose the wrong magnetic order, or give one to a crystal that really has none."], "caution": "Some of these results are doubtful; see the notes after them.", "values": {"formation_energy_eV_per_atom": -2.232, "energy_above_hull_meV_per_atom": 21, "band_gap_eV": 0.9, "gap_is_direct": false, "least_direct_gap_eV": 0.93, "density_g_per_cm3": 4.95, "volume_Å3_per_atom": 11.24, "magnetic_order": "ferrimagnetic", "kind_of_order_is_decided_in_this_method": false, "net_moment_μB_per_formula_unit": 1.0, "dimensions_of_bonding": 3, "is_polar": true, "nearest_neighbours_Å": {"Cu–F": 1.93, "Ni–F": 1.96, "Zn–F": 1.97}, "neighbours": {"Cu": "6 F (2 at 1.93, 2 at 2.06 and 2 at 2.08 Å) [CuF₆ octahedron, angles 77 to 102°]", "Zn": "6 F (2 at 1.97, 2 at 2.03 and 2 at 2.10 Å) [ZnF₆ octahedron, angles 79 to 100°]", "Ni": "6 F (2 at 1.96, 2 at 2.01 and 2 at 2.06 Å) [NiF₆ octahedron, angles 80 to 100°]", "F1": "1 Zn at 1.97 Å, 1 Ni at 2.01 Å and 1 Cu at 2.08 Å", "F2": "1 Cu at 1.93 Å, 1 Ni at 2.06 Å and 1 Zn at 2.10 Å", "F3": "1 Ni at 1.96 Å, 1 Zn at 2.03 Å and 1 Cu at 2.06 Å"}, "shortest_distances_of_other_pairs_Å": {"Cu–Zn": 3.16, "Cu–Ni": 3.17, "Zn–Ni": 3.19}, "lowest_mixture_of_other_formulas": [{"formula": "CuF2", "space_group": "P2_1/c", "share_of_atoms": 0.333, "formation_energy_eV_per_atom": -1.847, "structure_is_from": "the Materials Project"}, {"formula": "NiF2", "space_group": "P4_2/mnm", "share_of_atoms": 0.333, "formation_energy_eV_per_atom": -2.309, "structure_is_from": "the Materials Project"}, {"formula": "ZnF2", "space_group": "P4_2/mnm", "share_of_atoms": 0.333, "formation_energy_eV_per_atom": -2.605, "structure_is_from": "the Materials Project"}], "energy_above_that_mixture_meV_per_atom": 21}, "structure": {"cell": {"a": 4.611, "c": 9.516}, "sites": [["Cu", "2a", 0, 0, 0], ["Zn", "2a", 0, 0, 0.3319], ["Ni", "2a", 0, 0, 0.6667], ["F", "4c", 0.1979, 0.1979, 0.829], ["F", "4c", 0.2048, 0.2048, 0.5016], ["F", "4c", 0.1999, 0.1999, 0.1683]], "relaxed_in": "r²SCAN+U (U = 2.4 eV on Ni)", "before_relaxation": {"source": "a calculated one from the Alexandria database", "space_group": "P4_2nm", "cell": {"a": 4.726, "c": 9.507}, "sites": [["Cu", "2a", 0, 0, 0], ["Zn", "2a", 0, 0, 0.3326], ["Ni", "2a", 0, 0, 0.6664], ["F", "4c", 0.1947, 0.1947, 0.8309], ["F", "4c", 0.197, 0.197, 0.5012], ["F", "4c", 0.1983, 0.1983, 0.1665]]}}, "notes_on_the_results": {"notes": ["In a separate calculation of its elastic constants at 0 K, a strain lowered the structure's energy, so it came out mechanically unstable. These values are for it undistorted.", "Through its 6 F, Cu shares edges with 1 Zn and 1 Ni, and corners with 4 Zn and 4 Ni. Through its 6 F, Zn shares edges with 1 Cu and 1 Ni, and corners with 4 Cu and 4 Ni. Through its 6 F, Ni shares edges with 1 Cu and 1 Zn, and corners with 4 Cu and 4 Zn.", "The magnetic order is undecided, since the lowest states are too close to rank with confidence.", "Occupations of the d shells' natural orbitals, out of 1 for each spin, with U = 2.4 eV on Ni: Ni, majority 1.00 × 4, 0.99 and minority 1.00 × 3, 0.11, 0.09.", "The band gap is indirect, from a point near k = (0.36, 0, 0) to A. Both edges of the gap belong to the majority spin. The least direct gap within one spin lies at M. Here k is in the reciprocal axes of the conventional cell.", "The crystal has moments on Cu, which has no U, and in our tests on such compounds the gap in r²SCAN+U was typically a third of HSE06's."]}, "run_times": {"relaxation_and_ground_state": ["The learned potential PET-OMat, first guess at the structure, which DFT may not use (18 atoms): 9 s on 4 vCPUs (AMD EPYC).", "r²SCAN+U single point, 12 runs (18 atoms): from 16 s (100 k-points, light settings) to 69 s (192 k-points, spin-polarised) on 4 vCPUs (AMD EPYC), summing to 8.7 min.", "r²SCAN+U single point, 11 runs (spin-polarised): from 17 s (36 atoms, 75 k-points, light settings) to 47 s (36 atoms, 64 k-points, light settings) on 16 vCPUs (AMD EPYC), summing to 5.2 min.", "r²SCAN+U relaxation, 3 runs (18 atoms, 100 k-points, spin-polarised): from 18 s (5 steps) to 23 s (6 steps) on 16 vCPUs (AMD EPYC), summing to 62 s.", "r²SCAN+U single point with band energies, 2 runs (18 atoms, 192 k-points, spin-polarised): 21 s (bands at 15 k-points) and 29 s (bands at 66 k-points) on 16 vCPUs (AMD EPYC).", "Together these used 2.5 vCPU-hours."]}}